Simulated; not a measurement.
{"formula": "Ba2SiO2S2", "space_group": "P2_1/m", "property": "relaxed structure and formation energy", "method": {"name": "r²SCAN", "program": "dft", "known_error": "On compounds other than oxides and halides in our tests, it missed measured formation enthalpies by 0.06 eV per atom and volumes by 1.6% on average. Its competing phases and elements may have used any of our builds. Put on one zero, their energies agreed within 0.13 meV per atom in nine of ten, but about one magnetic run in fifty ended in another state."}, "notes": ["A learned potential took the relaxation's first steps, and DFT finished it. No distortion of lower symmetry was looked for, except any that an order of spins or orbitals brings, so the crystal may be unstable against one.", "The hull is built from a list of measured and predicted phases of these elements, in the same method. Most of those were relaxed by a learned potential and then loosely by DFT, which in a few left the potential's cell as it was.", "A label such as Ba1 counts that element's sites, in the structure's order.", "Our list of phases has no other structure of this formula, so none was compared.", "The gap in r²SCAN is typically 20 to 30% too narrow, by our tests."], "values": {"formation_energy_eV_per_atom": -2.573, "energy_above_hull_meV_per_atom": 110, "cohesive_energy_eV_per_atom": 5.48, "band_gap_eV": 3.65, "gap_is_direct": true, "least_direct_gap_eV": 3.65, "density_g_per_cm3": 4.28, "volume_Å3_per_atom": 22.11, "magnetic_order": "none", "dimensions_of_bonding": 3, "is_polar": false, "nearest_neighbours_Å": {"Si–O": 1.63, "Si–S": 2.13, "Ba–O": 2.77}, "neighbours": {"Ba1": "4 O (2 at 2.77 and 2 at 3.11 Å, the nearest two 78° apart), 5 S at 3.18 to 3.48 Å and 1 Si at 3.38 Å", "Ba2": "4 O (2 at 2.78 and 2 at 2.89 Å), 4 S (1 at 3.19, 2 at 3.28 and 1 at 3.37 Å) and 1 Si at 3.32 Å [1 more S at 3.95 Å]", "Si": "2 O at 1.63 Å (109° apart) and 2 S at 2.13 and 2.14 Å [SiO₂S₂ tetrahedron, angles 107 to 118°]", "O": "1 Si at 1.63 Å and 4 Ba at 2.77 to 3.11 Å", "S1": "1 Si at 2.13 Å and 4 Ba (1 at 3.18, 1 at 3.19 and 2 at 3.28 Å)", "S2": "1 Si at 2.14 Å and 5 Ba at 3.25 to 3.48 Å"}, "shortest_distances_of_other_pairs_Å": {"Ba–Ba": 3.89}, "lowest_mixture_of_other_formulas": [{"formula": "BaS", "space_group": "Fm-3m", "share_of_atoms": 0.571, "formation_energy_eV_per_atom": -2.428, "structure_is_from": "the Materials Project"}, {"formula": "SiO2", "space_group": "P3_221", "share_of_atoms": 0.429, "formation_energy_eV_per_atom": -3.021, "structure_is_from": "the Materials Project"}], "energy_above_that_mixture_meV_per_atom": 110}, "structure": {"cell": {"a": 6.563, "b": 6.146, "c": 8.085, "beta": 108.3}, "sites": [["Ba", "2e", 0.1901, 0.25, 0.0265], ["Ba", "2e", 0.2257, 0.25, 0.5549], ["Si", "2e", 0.7896, 0.25, 0.2068], ["O", "4f", 0.0596, 0.5337, 0.7473], ["S", "2e", 0.5921, 0.25, 0.3718], ["S", "2e", 0.6354, 0.25, 0.9317]], "relaxed_in": "r²SCAN", "before_relaxation": {"source": "a calculated one from the Open Quantum Materials Database", "space_group": "P2_1/m", "cell": {"a": 6.579, "b": 6.152, "c": 8.118, "beta": 108.14}, "sites": [["Ba", "2e", 0.1938, 0.25, 0.0293], ["Ba", "2e", 0.2263, 0.25, 0.5553], ["Si", "2e", 0.7892, 0.25, 0.2064], ["O", "4f", 0.0589, 0.5317, 0.7477], ["S", "2e", 0.5922, 0.25, 0.3724], ["S", "2e", 0.6351, 0.25, 0.9316]]}}, "notes_on_the_results": {"notes": ["Through its 4 O and 5 S, Ba1 shares faces with 4 Ba and 1 Si, edges with 4 Ba and 3 Si, and corners with 9 Ba. Through its 4 O and 4 S, Ba2 shares faces with 2 Ba, edges with 6 Ba and 3 Si, and corners with 7 Ba and 2 Si. Through its 2 O and 2 S, Si shares a face with 1 Ba, edges with 6 Ba, and corners with 2 Ba.", "The formation energy is relative to bcc Ba, diamond Si, O₂ molecules and orthorhombic S₈.", "No moments survive from a start with parallel spins.", "The band gap is direct, at the zone-boundary point k = (0.5, 0, 0). Here k is in the reciprocal axes of the conventional cell."]}, "run_times": {"relaxation_and_ground_state": ["The learned potential PET-MAD, first guess at the structure, which DFT may not use (14 atoms): 12 s on 4 vCPUs (AMD EPYC).", "r²SCAN single point, 2 runs (14 atoms): 16 s (36 k-points, spin-polarised) and 22 s (120 k-points) on 4 vCPUs (AMD EPYC).", "r²SCAN relaxation (14 atoms, 36 k-points, 5 steps): 10 s on 16 vCPUs (AMD EPYC).", "r²SCAN single point with band energies (14 atoms, 36 k-points, bands at 93 k-points): 13 s on 16 vCPUs (AMD EPYC).", "r²SCAN single point with band energies, 2 runs (14 atoms, 36 k-points): 11 s (bands at 10 k-points) and 17 s (bands at 32 k-points) on 4 vCPUs (AMD EPYC).", "Together these used 11 vCPU-minutes."]}}